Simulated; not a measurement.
{"formula": "YZrFe10", "space_group": "Pmmm", "property": "magnetocrystalline anisotropy and orbital moments", "method": {"name": "r²SCAN with spin–orbit coupling, in the projected form, by second variation, summed by tetrahedra, without the spins' canting", "program": "dft", "known_error": "On 20 ferromagnetic metals in our tests, given their measured structures and orders, it had the measured easy direction for 16 and the anisotropy constant within a factor of two for 10, but another order can reverse its sign. r²SCAN has no unique form for spins that can tilt. On 60 random magnets with small cells, in the DFT code but with smearing, older PAW data and coarser k-meshes, the spin–orbit part in its multicollinear form, which we trust less, differed from the projected form's by a median of 21%, and had the other sign for 6."}, "notes": ["The anisotropy field is 2K/M, the magnetic hardness is √(K/μ₀M²), and the bound on the energy product is for a coercivity as large as that field.", "The anisotropy is for 0 K, and includes the dipolar energy. We haven't tested the orbital moments against measurements.", "An element's sites are numbered as they come in the structure.", "The remaining notes are on the crystal's structure and ground state.", "r²SCAN puts the magnetic metals Cr, Fe and Co too low in energy beside many of their compounds, so one that has been made can seem unstable, most of all where that element is among its competing phases.", "r²SCAN can give a metal moments that are too large, or that the real one lacks, and can choose the wrong order."], "structure": {"cell": {"a": 3.971, "b": 4.994, "c": 8.711}, "sites": [["Y", "1a", 0, 0, 0], ["Zr", "1g", 0, 0.5, 0.5], ["Fe", "1d", 0.5, 0, 0.5], ["Fe", "1f", 0.5, 0.5, 0], ["Fe", "2q", 0, 0, 0.3382], ["Fe", "2r", 0, 0.5, 0.1756], ["Fe", "4v", 0.5, 0.2522, 0.2557]], "relaxed_in": "r²SCAN", "starting_structure": "a calculated one, made by putting other elements into a structure from the Materials Project or the Crystallography Open Database and relaxing it with the learned potential PET-OMat"}, "values": {"anisotropy_constant_MJ_per_m3": 0.29, "anisotropy_energy_meV_per_magnetic_atom": 0.031, "easy_axis": "c", "hard_axis": "a", "direction_is_clear_of_the_k_point_error": true, "anisotropy_field_T": 0.45, "magnetic_hardness_parameter": 0.38, "bound_on_the_energy_product_kJ_per_m3": 409, "spin_magnetisation_T": 1.59, "orbital_moments_μB": {"spins along c": {"Y": -0.006, "Zr": -0.02, "Fe1": 0.042, "Fe2": 0.045, "Fe3": 0.046, "Fe4": 0.042, "Fe5": 0.047}, "spins along b": {"Y": -0.005, "Zr": -0.021, "Fe1": 0.046, "Fe2": 0.046, "Fe3": 0.043, "Fe4": 0.043, "Fe5": 0.043}}}, "ground_state": {"method": "r²SCAN", "program": "dft", "energy_above_hull_meV_per_atom": 59, "magnetic_order": "ferrimagnetic"}, "notes_on_the_results": {"notes": ["Spin–orbit coupling is added to the collinear state by second variation. In r²SCAN the spin moments within atomic spheres are Y −0.35, Zr −0.66, Fe1 2.66, Fe2 2.88, Fe3 2.63, Fe4 2.66, Fe5 2.70 μB. The magnetic atoms are taken to be those of Fe1, Fe2, Fe3, Fe4 and Fe5.", "The easiest direction is c. Spins along b cost 0.0309 meV per magnetic atom more, and along a, the hardest, 0.1266. The barrier between the first two is K = 0.286 MJ/m³, to within about 0.009 from the k-points and how they are summed.", "In meV per magnetic atom, the energy along b less that along c is made of +0.0298 from spin–orbit coupling in second variation with smearing, +0.0012 from removing the smearing and −0.0001 from the dipolar fields between the atoms (without a sample's shape). Half the change in each element's spin–orbit energy is Y −0.0007, Zr +0.0012, Fe +0.0288. That splits what two elements cause together equally between them, and would add up to the first part if second order were exact.", "Orbital moments are means over a site's atoms, projected on orthogonalised (Löwdin) atomic orbitals, in second variation, and positive where parallel to the atom's spin.", "The dipolar part is summed over the spin density of the run without spin–orbit coupling. It leaves out each atom's field on itself, taking an atom to be all the points that lie nearest to it.", "In its projected form, r²SCAN sees the spin density only along the direction that is being tested, so a tilt of the spins away from that direction has no exchange field. Symmetry lets the spins cant when they lie along some of these directions. The projected form leaves out the energy of that canting, which can exceed the whole anisotropy, and reverse its sign.", "The finest k-mesh has 2,048 points. The directions' energies are summed on it by tetrahedra, which have no smearing but converge more slowly with the k-mesh. The density, the spin and orbital moments and the elements' shares have a Gaussian smearing of 0.1 eV. The PAW data and the cutoff, of 561 eV, are the defaults of the DFT code."]}, "run_times": {"this_property": ["r²SCAN single point (12 atoms, 256 k-points, spin-polarised): 30 s on 8 vCPUs (Intel Xeon).", "NumPy and SciPy, dipolar sum over the spin density: 6 s on 8 vCPUs (Intel Xeon).", "r²SCAN single point with force-theorem magnetic anisotropy, continued from the converged state (12 atoms, 256 k-points, 2,048-point k-mesh for the non-self-consistent bands, spin-polarised): 5.0 min on 8 vCPUs (Intel Xeon).", "Together these used 45 vCPU-minutes."]}}